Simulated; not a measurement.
{"formula": "V3Se4", "space_group": "C2/m", "property": "orbital make-up of the electronic states", "method": {"name": "r²SCAN, with Löwdin's projections of the states", "program": "our DFT code", "known_error": "In our tests on 61 crystals, our DFT code and VASP agreed within 0.05 eV on a centre and 1 point on a share nine times in ten, but another choice of orbitals often changes a share by 10 to 60% of itself, and typically moves a centre by 0.1 eV, or by 0.3 for an early metal's d and 0.7 for a metal's p."}, "notes": ["Our DFT code projects the states on free atoms' orbitals, made orthogonal by Löwdin's method, and our own script averages over energy, so counts and shares are approximate.", "A shell's centre is the mean energy of the middle 80% of its filled states, over all its element's atoms, and its marks are the means around their 10% and 90% points. Its count includes its share of the bonds, so a formally empty shell has one too.", "Energies are from the Fermi level, and states are counted down to −17 eV. A shell may have gaps between its marks, so its centre is a mean and needn't be a level. Weight in a distant band can pull a mark far out, and the centre too.", "Densities of states are of both spins, and are converged to about 5%, except beside narrow peaks and in dips. Those at the Fermi level are averaged over about 0.1 eV, so beside a steep edge they take in its tail.", "The rest of the states lies in shells that aren't named, such as most elements' outer s, or in no orbital, as between the atoms. Most metals' empty p shells aren't projected on, so their neighbours' counts and shares take in part of that weight.", "These states are calculated without spin–orbit coupling, which would split Se 4p.", "The remaining notes are on the crystal's structure and ground state.", "r²SCAN can give a metal moments that are too large, or that the real one lacks, and can choose the wrong order.", "r²SCAN's large moments on V made several metals' volumes over 5% too large in our tests."], "caution": "The crystal's structure or ground state is in some doubt; see the notes after the results.", "structure": {"cell": {"a": 13.622, "b": 3.601, "c": 6.352, "beta": 119.38}, "sites": [["V", "2a", 0, 0, 0], ["V", "4i", 0.2569, 0, 0.2226], ["Se", "4i", 0.1147, 0, 0.7815], ["Se", "4i", 0.3647, 0, 0.7036]], "relaxed_in": "r²SCAN", "starting_structure": "a calculated one from the Alexandria database"}, "values": {"filled_shells": {"V 3d": {"electrons_per_atom": 3.8, "centre_eV": -1.97, "lower_mark_eV": -4.9, "upper_mark_eV": -0.6}, "Se 4p": {"electrons_per_atom": 4.6, "centre_eV": -3.67, "lower_mark_eV": -5.5, "upper_mark_eV": -1.8}}, "states_at_the_fermi_level_per_eV_per_atom": 0.11, "mean_states_per_eV_per_atom_in_ranges_from_the_fermi_level": {"−1.5 to 0 eV": 0.68, "−0.3 to 0 eV": 0.18, "0 to 0.3 eV": 0.22, "0 to 1.5 eV": 0.47}, "shares_at_the_fermi_level_percent": {"V 3d": 76, "Se 4p": 22, "the rest": 2}, "states_at_the_fermi_level_per_eV_per_atom_of_its_element": {"V 3d": 0.19, "Se 4p": 0.04}}, "ground_state": {"method": "r²SCAN", "program": "our DFT code", "energy_above_hull_meV_per_atom": 0, "magnetic_order": "antiferromagnetic"}, "notes_on_the_results": {"notes": ["Within 1.5 eV of the Fermi level the density of states, per eV and atom and averaged over about 0.1 eV, is highest (1.35) at −0.95 eV. It stays above half of that from −1.28 to −0.53 eV. Within 1.5 eV of the Fermi level it is lowest (0.100) at −0.05 eV.", "The remaining notes are on the crystal's structure and ground state.", "The crystal's relaxation moved far from the starting structure.", "In its magnetic order, a distortion strains the crystal by up to 1.1% and shifts atoms by up to 0.04 Å, which is averaged out in the structure that is given.", "The ground state's bands, in r²SCAN, touch or overlap only slightly, and that functional can close a real gap."]}, "run_times": {"this_property": ["Our DFT code, r²SCAN single point with density of states (14 atoms, 210 k-points, 1,320-point k-mesh for the density of states, spin-polarised): 2.3 min on 16 vCPUs (AMD EPYC)."]}}